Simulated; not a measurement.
{"formula": "MnFeCoAl", "space_group": "F-43m", "property": "Bader charges", "method": {"name": "r²SCAN, with Bader's analysis of the density", "program": "our DFT code", "known_error": "In our tests on over 100 crystals, our DFT code's and VASP's mean charges of an element differed by 0.01 e in the median, and by about 0.3 e at most, in perchlorates, where our DFT code's match a calculation with all the electrons."}, "notes": ["A Bader charge is not an oxidation state: in a salt it's usually smaller, and in an alloy it also counts how the atoms share the space.", "Our own script averages the atoms' charges, and gives any maximum of the density on a bond between two like atoms of a non-metal or metalloid to those atoms.", "Electrons between the atoms, as in an electride, count as an atom's unless the density has a maximum there.", "The remaining notes are on the crystal's structure and ground state.", "r²SCAN puts the magnetic metals Cr, Fe and Co too low in energy beside many of their compounds, so one that has been made can seem unstable, most of all where that element is among its competing phases.", "r²SCAN can give a metal moments that are too large, or that the real one lacks, and can choose the wrong order."], "structure": {"cell": {"a": 5.758}, "sites": [["Mn", "4a", 0, 0, 0], ["Fe", "4c", 0.25, 0.25, 0.25], ["Co", "4d", 0.75, 0.75, 0.75], ["Al", "4b", 0.5, 0.5, 0.5]], "relaxed_in": "r²SCAN", "starting_structure": "a calculated one from the Materials Project"}, "values": {"mean_charges_e": {"Mn": 0.4, "Fe": -1.08, "Co": -1.07, "Al": 1.75}, "mean_basin_volumes_Å3": {"Mn": 11.0, "Fe": 15.6, "Co": 15.0, "Al": 6.1}}, "ground_state": {"method": "r²SCAN", "program": "our DFT code", "energy_above_hull_meV_per_atom": 135, "magnetic_order": "ferrimagnetic"}, "run_times": {"this_property": ["Our DFT code, r²SCAN single point with Bader charges (4 atoms, 16×16×16 k-mesh, spin-polarised): 32 s on 4 vCPUs (AMD EPYC)."]}}